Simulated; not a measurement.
{"defect": "a vacancy of O", "passivant": "Cl", "place": "1.2 Å into the amorphous Al₂O₃ from interface 1, amorphous Al₂O₃ under amorphous SiO₂", "stack": "amorphous Al₂O₃ on amorphous SiO₂", "series": ["the passivants of one O vacancy (at O118, a vacancy of O) in a stack of amorphous Al₂O₃ on amorphous SiO₂, by the passivant"], "model": "The clean cell has 235 atoms and is 11.0 × 11.0 Å in the plane. It repeats 11 Å of amorphous Al₂O₃ and 13 Å of amorphous SiO₂, with no vacuum. The periodic stack has 11 Å of amorphous Al₂O₃ and 13 Å of amorphous SiO₂, with two abrupt interfaces and no hydrogen. Both glasses were melted and quenched together, with walls to keep their cations from mixing, on the learned potential NEP89, and then annealed on the learned potential PET-MAD, while a restraint kept the layers from polarising along the normal. This one was chosen from 8 that r²SCAN relaxed, by their energies, gaps, built-in fields and odd coordinations. r²SCAN aged it by keeping whichever of 140 local disturbances lowered it, and relaxed its atoms and its period at a fixed area. It is one model of many possible local structures.", "method": "Plane-wave PAW DFT in our DFT code, with waves that fade out about a cutoff of 510 eV and end at 561, the one k-point (¼, ¼, ¼) and 0.01 eV of Gaussian smearing. The meta-GGA r²SCAN and the screened hybrid HSE06 each relaxed all the atoms, at a fixed lattice. The learned potential PET-MAD, which knows no charge, relaxed 50 starts of the bare defect and 48 with the passivant, and proposed their forms. Rough neutral single points, and then the relaxed states' orbitals, suggested which charges could be stable with the Fermi level between about -0.5 and 7.0 eV on HSE06's scale below. No charge past ±4 was tried, nor past ±2 in a cell that differs from the clean one only by an O atom or an added H. r²SCAN relaxed the likeliest forms, and any that were built by rule, with the charge +2, +1, 0 or −1 when bare and +3, +2, +1, 0 or −1 with the passivant. In each charge that the bare defect or the passivated one held, it also relaxed any new form among the lowest two that another learned potential found from those forms and 32 or more distortions. For the bare and the passivated defect that search had two rounds, whose starts and forms are counted together, repeats included. The second had more and other distortions, and handed up to twice as many forms to r²SCAN. HSE06 relaxed the lowest of them, and further starts. Each charge's lowest state was then solved again with a free spin and a search for lower electronic states. A charge counts only if it stays at the defect, and its periodic images are removed by this study's own solution of Komsa and Pasquarello's model for layered dielectrics. The single points are only of the charges that HSE06 holds. So small a cell can't show a shallow level. A layer's band edges are calculated apart, in the same functional on a k-mesh, and lined up by the potential at its inner atoms. They are the bulk material's, and lack a thin layer's confinement, though a monolayer's are those of the lone sheet. A crystal's have r²SCAN's shift from spin–orbit coupling, which nothing else has, and a glass's lie in the tails of its bands. No energy has vibrations or temperature.", "known_errors": "Against 10 measured activation energies of H₂'s reaction with dangling bonds and of the H's loss, with zero-point terms, HSE06 was 0.35 eV off on average (16% of their size). That missed our marks, but beat predicting no change between like cases. The others' mean misses were: HISS 0.36 eV (17%), r²SCAN 0.39 eV (18%). At the Si and Ge of a channel, its barriers counted from H₂ in the gas were on average 0.33 eV too low (21%), and its energies to free an H atom 0.48 eV too high (18%). Some of the measured barriers count from H₂ dissolved in the oxide, which could move that first error by 0.1 eV (6%) either way. Those are all in Si, SiGe, SiC or SiO₂, and no other material's, passivant's or step's energy was checked. r²SCAN's anharmonic X–H stretches were on average 2.6% from 12 measured ones, some of them on free surfaces. That failed our check, as it did no better between like cases than predicting no change. Against 10 measured levels of dangling bonds at Si and SiC under SiO₂, HSE06 was 0.58 eV off on average (28% of the gap). That failed our check, as it did no better between like cases than predicting no change. On Si its +1/0 levels were on average 0.31 eV too low (28%), and its 0/−1 levels 0.13 eV too high (12%). On SiC those of a C adatom over a second-layer C, which may not be the measured centre, were 2.01 eV too high (62%). Against 46 measured levels of main-group defects in bulk crystals, placed in the middle of such stacks' channels, HSE06 gave a value for 43, and was 0.13 eV off on average (7% of the gap). That missed our marks, but beat predicting no change between like cases. Against 24 measured levels of transition metals placed likewise, HSE06 was 0.18 eV off on average (13% of the gap). That passed our check. Against 9 measured levels in insulators, which are less surely assigned, HSE06 gave a value for 7, and was 0.54 eV off on average (8% of the insulator's calculated gap), mostly too low. That missed our marks, but beat predicting no change between like cases. Against 36 measured valence offsets at insulators, HSE06 was 0.73 eV off on average (36% of their size), mostly too low. That missed our marks, but beat predicting no change between like cases. HSE06's isotropic hyperfine couplings were a median of 22% from 9 measured ones. That missed our marks, but beat predicting no change between like cases. A 4×4 k-mesh moved r²SCAN's formation energies of seven defects by up to 0.03 eV (about 1%) in a stack on Si that is 12 Å wide, and a Si vacancy's by 0.18 eV (about 5%) in one of 11 Å. The search for forms had one round unless the method says two, and it can miss a lower one, above all in a glass. After one round, a harder search put some charge over 0.1 eV lower in r²SCAN in 18 of 70 random defects, by 0.55 eV on average (19% of those formation energies) and up to 1.3. After two, a third round did so in 8 of 50 others, by 0.47 eV on average (23% of those formation energies) and up to 1.0. A state with fewer than two unpaired electrons had our DFT code's light search for lower electronic states, and its standard one lowered none of 180 such states. In 139 defects, VASP's r²SCAN levels on the same structures differed by 0.02 eV on average (0.8% of the first layer's HSE06 gap). In 73 cases drawn at random, a wider search from another seed found a passivated form over 0.1 eV lower in r²SCAN for 21, by up to 3.44 eV (74% of its binding energy). In 69 cases, VASP's r²SCAN binding energy on the same structures differed by 0.03 eV on average (0.5%).", "notes": ["Bare: In r²SCAN charge +2 lies 0.68 eV lower, by its relaxation alone, once the defect has moved to a site nearby, which isn't counted here.", "Bare: In HSE06 these atoms have left their sites in the clean stack, by up to 1.9 Å: in charge +2, Al8. The energies and levels of such a charge include that rearrangement.", "Bare: No vacancy was annealed. An ionic glass can close up around an ionised one, so charge +2 may reach lower forms, which would raise its levels. In two bulk cells of amorphous IGZO, anneals gained 0.5 to 0.9 eV, though much of that may have been the glass's own ageing.", "With the passivant: In HSE06 these atoms have left their sites in the clean stack, by up to 1.8 Å: in charge +1, 0 and −1, Al11 and O60. The energies and levels of such a charge include that rearrangement.", "With the passivant: A level within about 1 eV of an edge of amorphous Al₂O₃ may be that of a carrier which the glass traps by itself, beside the defect."], "conventions": "Edges, levels and orbitals count from each functional's own valence edge of amorphous Al₂O₃, where that layer comes nearest to the bare defect. A built-in field makes that edge vary with depth, which moves any energy that changes the charge. A binding energy is what it takes to remove the passivant, and a reaction energy is negative where passivation gives energy off. An energy at an edge or at mid-gap has the Fermi level there in amorphous Al₂O₃, and each defect in its lowest held charge. Atoms keep their numbers in the clean stack, added ones follow those, and z runs across the layers. Each near atom is at its periodic image nearest the defect, so a bond may cross the cell's edge. An IAO charge is an atom's charge in our DFT code's intrinsic atomic orbitals.", "band_edges_eV": {"HSE06": {"amorphous Al₂O₃": {"valence": 0.0, "conduction": 5.44}, "amorphous SiO₂": {"valence": -0.52, "conduction": 6.95}}, "HISS": {"amorphous Al₂O₃": {"valence": 0.0, "conduction": 6.51}, "amorphous SiO₂": {"valence": -0.51, "conduction": 8.03}}, "TASK": {"amorphous Al₂O₃": {"valence": 0.0, "conduction": 6.12}, "amorphous SiO₂": {"valence": -0.52, "conduction": 7.97}}, "r²SCAN": {"amorphous Al₂O₃": {"valence": 0.0, "conduction": 4.37}, "amorphous SiO₂": {"valence": -0.51, "conduction": 5.85}}}, "binding_energy_eV": {"against a free Cl atom": {"with both in charge +1": {"HSE06": 4.11, "HISS": 4.32, "r²SCAN": 4.23}, "with both in charge 0": {"HSE06": 2.87, "HISS": 3.09, "r²SCAN": 3.17}, "at the conduction edge": {"HSE06": 3.93, "HISS": 4.37, "r²SCAN": 3.93}}}, "effect on the gap of amorphous Al₂O₃": {"bare, it has a deep level in the gap; with the passivant, it has a deep level in the gap": ["HSE06", "HISS", "TASK", "r²SCAN"]}, "lowest_held_charges_as_the_Fermi_level_rises_through_that_gap": {"bare": {"HSE06": ["+2", "0"], "HISS": ["+2", "0"], "TASK": ["+2", "0"], "r²SCAN": ["+2", "0"]}, "passivated": {"HSE06": ["+1", "−1"], "HISS": ["+1", "−1"], "TASK": ["+1", "−1"], "r²SCAN": ["+1", "−1"]}}, "charge_transition_levels_eV": {"bare": {"+2/+1, which are never the lowest together in HSE06": {"TASK": 4.13, "r²SCAN": 3.0}, "+2/0": {"HSE06": 3.61, "HISS": 4.29, "TASK": 3.52, "r²SCAN": 2.81}, "+1/0, which are never the lowest together in HSE06": {"HISS": 4.18, "r²SCAN": 2.63}}, "passivated": {"+1/0, which are never the lowest together in HSE06": {"HSE06": 4.64, "HISS": 5.41, "TASK": 4.15, "r²SCAN": 3.69}, "+1/−1": {"HSE06": 4.51, "HISS": 5.32, "TASK": 4.06, "r²SCAN": 3.65}, "0/−1, which are never the lowest together in HSE06": {"HSE06": 4.38, "HISS": 5.22, "TASK": 3.97, "r²SCAN": 3.61}}}, "agreement_of_the_functionals": {"spread_of_the_binding_energy_at_mid-gap": "0.39 eV, or 13% of HSE06's binding energy", "all_give_the_reaction_with_the_elements_one_sign": true}, "bare_at_mid-gap_in_HSE06": [{"charge": "+2", "net_spin_moment_mu_B": 0, "atoms": [{"atom": "Al11", "bonds_angstrom": {"O57": 1.68, "O60": 1.78, "O64": 1.845, "O121": 1.892}, "bond_angles_degrees": [91.3, 103.9, 105.8, 112.9, 113.9, 127.7], "iao_charge": 1.38, "iao_charge_in_the_clean_stack": 1.37}, {"atom": "Al22", "bonds_angstrom": {"O77": 1.707, "O129": 1.781, "O219": 1.789, "O121": 1.922}, "bond_angles_degrees": [90.7, 94.3, 96.6, 108.6, 117.9, 144.0], "iao_charge": 1.39, "iao_charge_in_the_clean_stack": 1.31}, {"atom": "Al8", "bonds_angstrom": {"O125": 1.76, "O178": 1.824, "O207": 1.84, "O58": 1.916, "O218": 2.027}, "iao_charge": 1.31, "iao_charge_in_the_clean_stack": 1.31}, {"atom": "Al4", "bonds_angstrom": {"O171": 1.683, "O218": 1.859, "O224": 1.871, "O207": 1.912, "O196": 2.228}, "iao_charge": 1.4, "iao_charge_in_the_clean_stack": 1.36}, {"atom": "O178", "bonds_angstrom": {"Al8": 1.824, "Al52": 1.845, "Al13": 1.867}, "bond_angles_degrees": [105.1, 121.8, 133.1], "iao_charge": -0.88, "iao_charge_in_the_clean_stack": -0.91}, {"atom": "O77", "bonds_angstrom": {"Si148": 1.591, "Al22": 1.707}, "bond_angles_degrees": [119.5], "iao_charge": -0.96, "iao_charge_in_the_clean_stack": -0.9}, {"atom": "O116", "bonds_angstrom": {"Al52": 1.738, "Al9": 1.872, "Al47": 1.921}, "bond_angles_degrees": [87.9, 109.0, 162.8], "iao_charge": -0.89, "iao_charge_in_the_clean_stack": -0.86}, {"atom": "Al23", "bonds_angstrom": {"O98": 1.729, "O75": 1.733, "O94": 1.77, "O218": 1.854}, "bond_angles_degrees": [88.7, 102.0, 103.6, 112.4, 118.8, 126.9], "iao_charge": 1.35, "iao_charge_in_the_clean_stack": 1.32}], "distances_across_the_defect_angstrom": {"Al11–Al22": 3.38, "Al11–Al8": 4.18, "Al22–Al8": 4.67}, "new_bonds_angstrom": {"Al4–O196": 2.23, "Al8–O58": 1.92, "Al8–O218": 2.03, "Al11–O121": 1.89, "Al13–O178": 1.87}, "broken_bonds_angstrom": {"Al4–O178": 2.99, "Al8–O77": 4.0, "Al23–O58": 2.54}, "largest_move_of_a_host_atom_angstrom": {"within 5 Å": 1.9, "beyond": 0.64}, "included_correction_for_periodic_images_eV": 0.69}], "passivated_in_HSE06": [{"charge": "+1", "net_spin_moment_mu_B": 0, "atoms": [{"atom": "Cl236", "bonds_angstrom": {"Al22": 2.319, "Al32": 2.35}, "bond_angles_degrees": [121.7], "iao_charge": -0.15}, {"atom": "Al18", "bonds_angstrom": {"O230": 1.747, "O72": 1.754, "O217": 1.815, "O106": 1.873, "O92": 1.995}, "iao_charge": 1.31, "iao_charge_in_the_clean_stack": 1.31}, {"atom": "O177", "bonds_angstrom": {"Al30": 1.772, "Al19": 1.821, "Al32": 1.888}, "bond_angles_degrees": [90.9, 131.6, 132.9], "iao_charge": -0.89, "iao_charge_in_the_clean_stack": -0.91}, {"atom": "Al20", "bonds_angstrom": {"O81": 1.738, "O70": 1.764, "O188": 1.79, "O95": 1.809}, "bond_angles_degrees": [85.9, 90.0, 107.5, 110.4, 118.4, 133.8], "iao_charge": 1.35, "iao_charge_in_the_clean_stack": 1.32}, {"atom": "O175", "bonds_angstrom": {"Al25": 1.837, "Al30": 1.891, "Al36": 1.916}, "bond_angles_degrees": [88.4, 93.3, 132.4], "iao_charge": -0.9, "iao_charge_in_the_clean_stack": -0.85}, {"atom": "Al29", "bonds_angstrom": {"O230": 1.718, "O123": 1.747, "O111": 1.759, "O185": 1.772}, "bond_angles_degrees": [89.5, 97.1, 102.6, 107.5, 126.6, 138.0], "iao_charge": 1.38, "iao_charge_in_the_clean_stack": 1.32}, {"atom": "O217", "bonds_angstrom": {"Al21": 1.777, "Al18": 1.815, "Al15": 1.883}, "bond_angles_degrees": [84.3, 133.2, 139.1], "iao_charge": -0.89, "iao_charge_in_the_clean_stack": -0.9}, {"atom": "Al32", "bonds_angstrom": {"O179": 1.747, "O223": 1.824, "O125": 1.826, "O177": 1.888, "Cl236": 2.35}, "iao_charge": 1.26, "iao_charge_in_the_clean_stack": 1.33}], "new_bonds_angstrom": {"Al3–O74": 2.1, "Al11–O128": 1.83, "Al15–O217": 1.88, "Al18–O92": 1.99, "Al19–O106": 1.92, "Al22–Cl236": 2.32, "Al32–O177": 1.89, "Al32–Cl236": 2.35, "Al36–O96": 2.03, "Al38–O60": 1.89}, "broken_bonds_angstrom": {"Al18–O177": 2.69, "Al20–O175": 2.61, "Al29–O217": 2.94, "Al32–O60": 3.66, "Al37–O197": 3.07, "Al47–O116": 2.68}, "largest_move_of_a_host_atom_angstrom": {"beyond": 0.72}, "included_correction_for_periodic_images_eV": 0.04, "near_atoms_angstrom": {"Cl236": [-0.04, -0.02, -0.01], "Al22": [0.45, -1.78, 1.41], "Al32": [0.67, -0.02, -2.25], "O125": [2.33, -0.17, -1.51], "O121": [-0.06, -0.74, 2.72], "O64": [0.74, 2.72, 0.4], "O177": [-1.17, 0.16, -2.64], "Al11": [-1.04, 2.65, 0.65], "O54": [-2.32, -1.47, 1.16], "Al8": [2.98, -0.55, 0.18], "O129": [1.0, -2.9, -0.03], "O60": [-1.7, 2.44, -0.93], "O57": [-1.59, 1.8, 1.99], "O179": [0.42, -2.58], "O77": [2.27, -1.5, 1.7], "O207": [2.88, 1.07, 1.05], "Al2": [-2.9, -1.46, -0.45], "Si149": [1.87, 2.23, 1.59], "Al30": [-2.38, 1.39, -2.25], "Al19": [-1.32, -1.64, -2.88], "O223": [1.09, 0.91, -3.77], "O106": [-3.2, -1.72, -3.27], "O175": [-2.17, 2.62, -3.68], "O92": [-1.36, -1.72, -4.7], "Al18": [-2.89, -0.46, -4.62], "O72": [-3.91, 0.72, -3.8], "O188": [-2.24, -4.02, -3.32], "O70": [-2.13, 5.09, -1.8], "O230": [0.62, -5.63], "Al15": [-2.73, -2.93, -4.69], "Al36": [-4.07, 2.63, -3.87], "Al25": [-1.88, 2.38, -5.48], "Al20": [-2.41, 5.21, -3.54], "O95": [-0.83, 5.18, -4.44], "O123": [0.29, -0.06, -6.96], "O217": [-3.68, -1.67, -5.71], "Al29": [-1.44, -0.28, -6.99], "O81": [-3.98, 4.56, -3.87], "O185": [-1.21, -1.98, -7.44], "O111": [-2.56, 0.43, -8.15], "Al21": [-5.1, -1.6, -6.79]}}, {"charge": "0", "net_spin_moment_mu_B": 1, "atoms": [{"atom": "Cl236", "bonds_angstrom": {"Al22": 2.304, "Al32": 2.427}, "bond_angles_degrees": [125.2], "iao_charge": -0.17}, {"atom": "Al32", "bonds_angstrom": {"O125": 1.774, "O179": 1.792, "O223": 1.826, "Cl236": 2.427}, "bond_angles_degrees": [82.9, 90.2, 94.4, 99.3, 112.2, 157.1], "iao_charge": 0.97, "iao_charge_in_the_clean_stack": 1.33}, {"atom": "O60", "bonds_angstrom": {"Al11": 1.721, "Al30": 1.817, "Al38": 1.903}, "bond_angles_degrees": [98.1, 99.4, 155.6], "iao_charge": -0.92, "iao_charge_in_the_clean_stack": -0.89}, {"atom": "Al47", "bonds_angstrom": {"O179": 1.777, "O129": 1.79, "O205": 1.821, "O200": 1.827}, "bond_angles_degrees": [89.1, 96.8, 102.1, 103.8, 105.0, 151.7], "iao_charge": 1.37, "iao_charge_in_the_clean_stack": 1.35}, {"atom": "O116", "bonds_angstrom": {"Al52": 1.761, "Al9": 1.928, "Al8": 1.935}, "bond_angles_degrees": [89.1, 97.2, 119.3], "iao_charge": -0.89, "iao_charge_in_the_clean_stack": -0.86}], "new_bonds_angstrom": {"Al11–O128": 1.84, "Al18–O92": 2.19, "Al22–Cl236": 2.3, "Al32–Cl236": 2.43, "Al36–O96": 2.09, "Al38–O60": 1.9}, "broken_bonds_angstrom": {"Al32–O60": 3.69, "Al47–O116": 2.5}, "largest_move_of_a_host_atom_angstrom": {"within 5 Å": 1.74, "beyond": 0.89}, "hirshfeld_spins": {"Al32": 0.36, "Al44": 0.15, "O223": 0.09, "Al31": 0.06}, "hyperfine_couplings_MHz": [{"atom": "Al32", "isotope": "Al-27", "isotropic": 650.4, "principal_values": [620.3, 621.2, 709.7]}, {"atom": "O223", "isotope": "O-17", "isotropic": -132.1, "principal_values": [-157.2, -120.2, -118.9]}, {"atom": "Al44", "isotope": "Al-27", "isotropic": 98.5, "principal_values": [89.5, 90.3, 115.8]}, {"atom": "O56", "isotope": "O-17", "isotropic": -79.0, "principal_values": [-90.7, -73.3, -73.0]}], "localised_orbitals": [{"eV": 2.99, "spin": "up", "filling": 1.0, "share_on_the_near_atoms": 0.53, "largest_shares": {"Al32": 0.37, "Al44": 0.13, "O223": 0.1, "O56": 0.07}}, {"eV": 5.42, "spin": "down", "filling": 0.0, "share_on_the_near_atoms": 0.4, "largest_shares": {"Al32": 0.25, "Al44": 0.12, "O223": 0.07, "O56": 0.06}}], "included_correction_for_periodic_images_eV": -0.01}, {"charge": "−1", "net_spin_moment_mu_B": 0, "atoms": [{"atom": "Cl236", "bonds_angstrom": {"Al22": 2.243, "Al32": 2.6}, "bond_angles_degrees": [131.3], "iao_charge": -0.19}, {"atom": "Al32", "bonds_angstrom": {"O125": 1.808, "O223": 1.865, "O179": 1.867, "Cl236": 2.6}, "bond_angles_degrees": [74.9, 86.1, 89.3, 95.3, 113.9, 158.0], "iao_charge": 0.77, "iao_charge_in_the_clean_stack": 1.33}, {"atom": "O60", "bonds_angstrom": {"Al11": 1.718, "Al30": 1.811, "Al38": 1.899}, "bond_angles_degrees": [98.9, 99.8, 157.0], "iao_charge": -0.92, "iao_charge_in_the_clean_stack": -0.89}], "new_bonds_angstrom": {"Al11–O128": 1.84, "Al15–O217": 2.21, "Al18–O92": 2.15, "Al22–Cl236": 2.24, "Al32–Cl236": 2.6, "Al36–O96": 2.07, "Al38–O60": 1.9}, "broken_bonds_angstrom": {"Al32–O60": 3.72}, "largest_move_of_a_host_atom_angstrom": {"within 5 Å": 1.78, "beyond": 0.91}, "localised_orbitals": [{"eV": 3.52, "spin": "both", "filling": 1.0, "share_on_the_near_atoms": 0.46, "largest_shares": {"Al32": 0.33, "Al44": 0.18, "O223": 0.09, "Al31": 0.07}}], "included_correction_for_periodic_images_eV": 0.04}], "higher_forms_with_the_passivant": {"charge +1": {"r²SCAN": [{"eV_higher": 0.49, "net_spin_moment_mu_B": 0, "new_bonds_angstrom": {"Al11–O128": 1.83, "Al15–O185": 2.07, "Al15–O217": 1.8, "Al19–O106": 1.79, "Al19–O188": 1.82, "Al22–Cl236": 2.24, "Al29–O92": 2.17, "Al32–O177": 1.75, "Al32–Cl236": 2.54, "Al36–O96": 2.01, "Al38–O60": 1.82, "Al41–O92": 2.15, "Al44–O177": 1.9}, "broken_bonds_angstrom": {"Al18–O177": 3.94, "Al19–O177": 3.83, "Al20–O175": 3.05, "Al29–O217": 2.47, "Al32–O60": 4.15, "Al47–O116": 2.85, "Al49–O188": 2.97}}, {"eV_higher": 0.62, "net_spin_moment_mu_B": 0, "new_bonds_angstrom": {"Al11–Cl236": 2.2, "Al22–Cl236": 2.25, "Al32–Cl236": 2.57}}]}, "charge 0": {"r²SCAN": [{"net_spin_moment_mu_B": 1, "new_bonds_angstrom": {"Al8–Cl236": 2.62, "Al11–Cl236": 2.21, "Al22–Cl236": 2.23}}]}, "charge −1": {"r²SCAN": [{"eV_higher": 0.21, "net_spin_moment_mu_B": 0, "new_bonds_angstrom": {"Al11–O128": 1.85, "Al15–O217": 2.09, "Al16–Al32": 2.76, "Al22–Cl236": 2.22, "Al31–O223": 1.88, "Al36–O96": 2.07, "Al38–O60": 1.9}, "broken_bonds_angstrom": {"Al16–O223": 3.68, "Al32–O60": 3.96, "Al39–O206": 3.29, "Al47–O116": 2.75}}]}}, "charges_tried_and_not_held_with_the_passivant": {"r²SCAN": {"+3": "a hole lay in the stack's own filled states, wholly or in part", "+2": "a hole lay in the stack's own filled states, wholly or in part"}}, "run_times": ["r²SCAN relaxation in our DFT code, 39 runs (234 to 235 atoms): 40 to 404 s each on 16 vCPUs (AMD EPYC, AMD EPYC 9755, Intel Xeon, Intel Xeon 6975P-C).", "search of the defect's forms with the learned potential PET-MAD, 4 runs (234 to 235 atoms): 181 to 292 s each on 16 vCPUs (AMD EPYC, Intel Xeon).", "r²SCAN single point with a search for lower states in our DFT code, 8 runs (234 to 235 atoms): 66 to 230 s each on 16 vCPUs (AMD EPYC, Intel Xeon, Intel Xeon 6975P-C).", "r²SCAN rough single points on the proposed forms in our DFT code, 11 runs (234 to 235 atoms): 14 to 164 s each on 16 vCPUs (AMD EPYC, Intel Xeon, Intel Xeon 6975P-C).", "relaxations with a learned potential, and not DFT, 12 runs (234 to 235 atoms): 10 to 20 s each on one shared H100.", "HSE06 relaxation in our DFT code (235 atoms): 16 s on one H200.", "HSE06 single point with a search for lower states in our DFT code (235 atoms): 25 s on one H200.", "HSE06 relaxation in our DFT code, 5 runs (234 atoms): 133 to 715 s each on 16 vCPUs (AMD EPYC, Intel Xeon).", "HSE06 single point with a search for lower states in our DFT code, 6 runs (234 to 235 atoms): 615 to 1,505 s each on 16 vCPUs (AMD EPYC, Intel Xeon).", "HISS single point with a search for lower states in our DFT code, 4 runs (234 to 235 atoms): 948 to 1,776 s each on 16 vCPUs (AMD EPYC, Intel Xeon).", "HISS single point with a search for lower states in our DFT code, 3 runs (234 to 235 atoms): 36 to 64 s each on one H200.", "TASK single point with a search for lower states in our DFT code, 7 runs (234 to 235 atoms): 71 to 463 s each on 16 vCPUs (AMD EPYC, Intel Xeon).", "HSE06 relaxation in our DFT code, 3 runs (235 atoms): 13 to 23 s each on one H100."]}